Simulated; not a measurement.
{"subject": "A step of wet etching: the Si–Si bond of Si(SiH₃)(OH)₂–SiH₃, attacked in water by H₂O₂, as an oxidant, with 3 further water molecules", "context": "The cluster is a free molecule that stands for one site of silicon, with no lattice to hold it. The etchant is met in peroxide baths. Clusters and etchants are crossed systematically, so this needn't be a workable etch, and one step's rate isn't a film's etch rate.", "cluster_smiles": "O[Si:1](O)([SiH3])[SiH3:2]", "etchant_smiles": "[OH:3][OH:4]", "numbered_atoms": "1 is the centre, 2 leaves it, and 3 or an atom like it attacks, and parts from 4. Protons on N, O, S and halogens are free to move, so the names are of the starting forms.", "total_charge": 0, "method": {"search": "A learned potential (OrbMol-v2), with a correction for the solvent that we fitted to DFT, searched at random for the complexes, intermediates and saddles, with protons passing directly or by way of the other molecules. It kept only paths on which the named etchant breaks the named bond, though a water may bind the centre too, and which leave the cluster's other bonds whole. So an attack by another of the molecules, on another bond or on a capping group may be faster. Most of that search ran on a quicker network that we taught to copy the potential, which then refined the lowest. All structures are closed shells, so no path by way of radicals, or of the solid's own electrons and holes, was searched.", "structures_and_vibrations": "B3LYP-D4 in PySCF, in a C-PCM continuum of water with SMD's radii (but at least 2 Å for metals), then converged the lowest candidates, followed each saddle downhill to both its ends by relaxations in short steps, and gave the vibrations, by differences of its forces. Its basis is def2-SVP on H to F, and def2-TZVP on heavier atoms without the main groups' f functions, with diffuse functions on N, chalcogens and halogens. Every structure, vibration and energy here is from DFT or beyond. ", "energies": "Final energies are single points by PySCF, in the def2-TZVPD basis with density fitting, in SMD's continuum of water at 25 °C, with SMD18's radii for Br and I and at least 2 Å for each metal. Elements past Kr have def2's scalar-relativistic core potentials, and there is no other relativity, no spin–orbit coupling and no counterpoise correction. The second continuum is C-PCM, with 1.2 times the van der Waals radii (1.32 Å for H, and at least 2.4 Å for metals) and no surface tensions. The values in a vacuum are on the same structures. There most ions with two or more negative charges don't bind their last electrons, which only the basis holds in. CCSD(T) is a composite estimate of its basis limit in a vacuum, with ωB97M-V's solvation energy added: Hartree–Fock in quadruple zeta, MP2's correlation extrapolated from triple and quadruple zeta (both by PySCF), and Psi4's DLPNO-CCSD(T) less its local MP2 in triple zeta, with its normal cut-offs, but for a tight one on pairs and looser ones on triples. The bases are jun-cc-pV(n+d)Z for H, B to F and Al to Cl, cc-pwCVnZ for the d block, and aug-cc-pwCVnZ less its highest diffuse shell for the heavier p block, with core potentials from Cu on. The d block's outer cores and the heavier p block's d shells are correlated, and other cores are frozen. On 14 small reactions of ours, the local approximation was 0.014 eV (0.6% of their mean size) from canonical CCSD(T) on average, and at most 0.04 eV (3%), and bound every complex a little too weakly.", "charges_and_bond_orders": "Charges, Wiberg's bond orders (both in intrinsic atomic orbitals) and frontier levels are ωB97M-V's in SMD. Atoms are numbered by their lines in that point's own structure, and angles are in degrees.", "free_energies": "A free energy adds to each method's energy the zero-point and thermal terms of a rigid rotor and harmonic oscillator, with Grimme's free-rotor entropy for soft modes, at 1 mol/L. Each state is the lowest arrangement that was found for it, with no symmetry number or entropy of conformers, so values are for one bond. Changes of conformer and of hydrogen bonds, the moves of protons away from an intermediate's centre or within the reactants' and products' complexes, and a metal's uptake of water are all taken to be fast.", "barriers_and_rates": "The barrier is the largest rise in free energy along the path, from the separate reactants, their complex, or any intermediate that is reached before that rise's top. B3LYP-D4, with estimated thermal terms, judges which minima off the path are so reached. But where such a minimum seemed deep enough to raise the barrier, and its way in lay within about 30 kJ/mol of that top, ωB97M-V at 25 °C settles it for all methods. Every method's barrier is along the path that is lowest by ωB97M-V, which needn't be its own lowest. Rates are Eyring's, with no tunnelling or recrossing. The continuum is that of pure water at 25 °C at every temperature, which is a rough stand-in for a hot or concentrated bath, and its own entropy is counted in the energy. Bringing molecules together costs a gas's entropy here, so a barrier from the separate reactants probably grows too fast with temperature, by roughly 15 kJ/mol in 100 K, and these rates give no reliable activation energy."}, "known_errors": "These calculations missed their check against measurements, in every method. On 31 measured rates of molecules in water, ωB97M-V's barriers are 13 kJ/mol (17%) off on average, which is over a hundredfold in rate. It orders 49 of 53 clearly different pairs of molecules' rates rightly, but its differences are about as far off as the measured ones are large. Against 19 etch rates of Si, Ge and their compounds, each taken as one site's barrier, it's 27 kJ/mol (30%) off, and orders only 16 of 21 clear pairs rightly, so it doesn't predict selectivities. Its 22 activation energies are 30 kJ/mol (51%) too low on average. No molecule tested an oxidation, fluoride's attack on Si, or any bond of Si or Ge but Si–O, and nothing tested HfO₂, ZrO₂, a low-k film or any III–V compound but AlN. For Si–Si and Si–H bonds, ωB97M-V's barriers are 4 kJ/mol (5%) off on average against five etch rates of silicon, in baths with no oxidant. In our oxidations by peroxides, ωB97M-V is on average 14 kJ/mol (about 12% of the barrier) above CCSD(T) at 100 highest saddles whose O–O is over 1.7 Å, by up to 49, but on average level with it at 292 shorter ones. So a barrier with a long O–O is probably too high, and its choice between two mechanisms with unlike O–O lengths is unreliable. The products' complex is the lowest oxidised form that was found, which may lie further steps beyond the last saddle. In our own tests, three new searches in place of the one, with an earlier and less thorough way of following them up, moved 102 barriers by 4 kJ/mol (6%) on average, 13 of them by over 10, and by at most 26. Converging and vibrating the structures again in a triple-zeta basis on every atom moved 21 smaller cases' barriers by 1.2 kJ/mol (1.4%) on average, and by at most 4. The forces leave out the grid's response. Adding it, on a finer grid, moved 34 structures' free energies by 0.3 kJ/mol on average (0.4% of a typical barrier), and by at most 3.", "separate_reactants": {"about": "The zero of every level is the cluster alone at 1 mol/L, and the etchant together with its waters at 1 mol/L, each in the continuum.", "cluster": {"centre": "Si2", "centre's_charge": 1.08, "centre's_neighbours": [{"atoms": "Si2–Si5", "group": "SiH₃, which leaves", "length_ang": 2.353, "bond_order": 0.93, "charge": 0.33}, {"atoms": "Si2–O1", "group": "OH", "length_ang": 1.664, "bond_order": 0.75, "charge": -0.91, "hydrogen_bonds_accepted": 0, "angle_from_the_leaving_atom": 111}, {"atoms": "Si2–O3", "group": "OH", "length_ang": 1.664, "bond_order": 0.75, "charge": -0.91, "hydrogen_bonds_accepted": 0, "angle_from_the_leaving_atom": 104}, {"atoms": "Si2–Si4", "group": "SiH₃", "length_ang": 2.353, "bond_order": 0.93, "charge": 0.33, "angle_from_the_leaving_atom": 115}], "highest_filled_eV": -9.265, "lowest_empty_eV": 0.773}, "etchant_with_its_waters": {"molecules": "H₂O₂ + 3 H₂O", "highest_filled_eV": -10.452}}, "mechanism": "oxidation in several steps", "lowest_path_found": [{"point": "the reactants' complex", "molecules": "Si₃H₈O₂ + H₂O₂ + 3 H₂O", "free_energy_at_25_C_kJ_per_mol": {"ωB97M-V": 20.6, "PBE0-D3(BJ)": 16.3, "r²SCAN-D4": 12.9, "LC-ωPBE-D3(BJ)": 22.8, "CCSD(T)": 24.6, "ωB97M-V in C-PCM": 20.1}, "energy_without_thermal_terms_by_ωB97M-V_kJ_per_mol": -43.0, "centre": "Si2", "centre's_charge": 1.03, "centre's_neighbours": [{"atoms": "Si2–Si5", "group": "SiH₃, which leaves", "length_ang": 2.353, "bond_order": 0.94, "charge": 0.35}, {"atoms": "Si2–O1", "group": "OH", "length_ang": 1.666, "bond_order": 0.75, "charge": -0.9, "hydrogen_bonds_accepted": 1, "angle_from_the_leaving_atom": 105}, {"atoms": "Si2–O3", "group": "OH", "length_ang": 1.669, "bond_order": 0.75, "charge": -0.89, "hydrogen_bonds_accepted": 1, "angle_from_the_leaving_atom": 111}, {"atoms": "Si2–Si4", "group": "SiH₃", "length_ang": 2.353, "bond_order": 0.94, "charge": 0.34, "angle_from_the_leaving_atom": 116}]}, {"point": "saddle 1", "what": "Between the two ends of its descents, Si2–O7 forms and H20 moves from O7 to O8.", "unstable_mode_per_cm": "360i", "that_mode_mostly_changes": ["O7–H20", "O8–H20"], "free_energy_at_25_C_kJ_per_mol": {"ωB97M-V": 68.0, "PBE0-D3(BJ)": 65.1, "r²SCAN-D4": 53.3, "LC-ωPBE-D3(BJ)": 69.8, "CCSD(T)": 79.0, "ωB97M-V in C-PCM": 70.9}, "energy_without_thermal_terms_by_ωB97M-V_kJ_per_mol": 13.3, "note": "By ωB97M-V, with the thermal terms, it lies under a neighbouring minimum, and so is no barrier from that side.", "centre": "Si2", "centre's_charge": 1.08, "centre's_neighbours": [{"atoms": "Si2–Si5", "group": "SiH₃, which leaves", "length_ang": 2.359, "bond_order": 0.91, "charge": 0.31}, {"atoms": "Si2–O1", "group": "OH", "length_ang": 1.708, "bond_order": 0.67, "charge": -0.86, "hydrogen_bonds_accepted": 1, "angle_from_the_leaving_atom": 117}, {"atoms": "Si2–O3", "group": "OH", "length_ang": 1.75, "bond_order": 0.57, "charge": -0.95, "hydrogen_bonds_accepted": 0, "angle_from_the_leaving_atom": 97}, {"atoms": "Si2–Si4", "group": "SiH₃", "length_ang": 2.366, "bond_order": 0.89, "charge": 0.29, "angle_from_the_leaving_atom": 121}, {"atoms": "Si2–O7", "group": "O(O)", "length_ang": 2.0, "bond_order": 0.36, "charge": -0.47, "hydrogen_bonds_accepted": 1, "angle_from_the_leaving_atom": 88}], "other_changing_bonds": [{"atoms": "O7–H20", "length_ang": 1.285, "bond_order": 0.35}, {"atoms": "O8–H20", "length_ang": 1.145, "bond_order": 0.49}], "other_imaginary_modes_counted_as_real_per_cm": ["43i"]}, {"point": "intermediate 1", "what": "an adduct", "molecules": "Si₃H₉O₄⁻ + H₃O⁺ + 2 H₂O", "free_energy_at_25_C_kJ_per_mol": {"ωB97M-V": 73.6, "PBE0-D3(BJ)": 70.7, "r²SCAN-D4": 58.5, "LC-ωPBE-D3(BJ)": 76.6, "CCSD(T)": 84.6, "ωB97M-V in C-PCM": 79.5}, "energy_without_thermal_terms_by_ωB97M-V_kJ_per_mol": 12.2, "centre": "Si2", "centre's_charge": 1.1, "centre's_neighbours": [{"atoms": "Si2–Si5", "group": "SiH₃, which leaves", "length_ang": 2.371, "bond_order": 0.88, "charge": 0.28}, {"atoms": "Si2–O1", "group": "OH", "length_ang": 1.714, "bond_order": 0.66, "charge": -0.86, "hydrogen_bonds_accepted": 1, "angle_from_the_leaving_atom": 121}, {"atoms": "Si2–O3", "group": "OH", "length_ang": 1.765, "bond_order": 0.55, "charge": -0.96, "hydrogen_bonds_accepted": 0, "angle_from_the_leaving_atom": 93}, {"atoms": "Si2–Si4", "group": "SiH₃", "length_ang": 2.361, "bond_order": 0.9, "charge": 0.29, "angle_from_the_leaving_atom": 121}, {"atoms": "Si2–O7", "group": "O(O)", "length_ang": 1.913, "bond_order": 0.42, "charge": -0.5, "hydrogen_bonds_accepted": 1, "angle_from_the_leaving_atom": 85}]}, {"point": "saddle 2", "what": "Between the two ends of its descents, H26 moves from O10 to O1.", "unstable_mode_per_cm": "335i", "that_mode_mostly_changes": ["O1–H26", "O10–H26"], "free_energy_at_25_C_kJ_per_mol": {"ωB97M-V": 81.9, "PBE0-D3(BJ)": 78.3, "r²SCAN-D4": 63.0, "LC-ωPBE-D3(BJ)": 85.3, "CCSD(T)": 93.3, "ωB97M-V in C-PCM": 88.0}, "energy_without_thermal_terms_by_ωB97M-V_kJ_per_mol": 23.4, "centre": "Si2", "centre's_charge": 1.1, "centre's_neighbours": [{"atoms": "Si2–Si5", "group": "SiH₃, which leaves", "length_ang": 2.37, "bond_order": 0.88, "charge": 0.29}, {"atoms": "Si2–O1", "group": "OH", "length_ang": 1.739, "bond_order": 0.61, "charge": -0.78, "hydrogen_bonds_accepted": 1, "angle_from_the_leaving_atom": 119}, {"atoms": "Si2–O3", "group": "OH", "length_ang": 1.79, "bond_order": 0.52, "charge": -0.92, "hydrogen_bonds_accepted": 1, "angle_from_the_leaving_atom": 92}, {"atoms": "Si2–Si4", "group": "SiH₃", "length_ang": 2.362, "bond_order": 0.9, "charge": 0.3, "angle_from_the_leaving_atom": 125}, {"atoms": "Si2–O7", "group": "O(O)", "length_ang": 1.838, "bond_order": 0.49, "charge": -0.54, "hydrogen_bonds_accepted": 1, "angle_from_the_leaving_atom": 85}], "other_changing_bonds": [{"atoms": "O1–H26", "length_ang": 1.266, "bond_order": 0.36}, {"atoms": "O10–H26", "length_ang": 1.154, "bond_order": 0.47}]}, {"point": "intermediate 2", "what": "an adduct", "molecules": "Si₃H₁₀O₄ + 3 H₂O", "free_energy_at_25_C_kJ_per_mol": {"ωB97M-V": 45.9, "PBE0-D3(BJ)": 50.4, "r²SCAN-D4": 41.5, "LC-ωPBE-D3(BJ)": 51.3, "CCSD(T)": 53.9, "ωB97M-V in C-PCM": 44.9}, "energy_without_thermal_terms_by_ωB97M-V_kJ_per_mol": -8.3, "centre": "Si2", "centre's_charge": 1.04, "centre's_neighbours": [{"atoms": "Si2–Si5", "group": "SiH₃, which leaves", "length_ang": 2.358, "bond_order": 0.91, "charge": 0.34}, {"atoms": "Si2–O1", "group": "OH₂", "length_ang": 2.097, "bond_order": 0.3, "charge": -0.74, "hydrogen_bonds_accepted": 0, "angle_from_the_leaving_atom": 84}, {"atoms": "Si2–O3", "group": "OH", "length_ang": 1.695, "bond_order": 0.69, "charge": -0.87, "hydrogen_bonds_accepted": 1, "angle_from_the_leaving_atom": 120}, {"atoms": "Si2–Si4", "group": "SiH₃", "length_ang": 2.357, "bond_order": 0.92, "charge": 0.32, "angle_from_the_leaving_atom": 121}, {"atoms": "Si2–O6", "group": "O(O)", "length_ang": 1.768, "bond_order": 0.58, "charge": -0.57, "hydrogen_bonds_accepted": 0, "angle_from_the_leaving_atom": 90}], "imaginary_modes_counted_as_real_per_cm": ["7i"]}, {"point": "saddle 3", "what": "Between the two ends of its descents, Si5–O7 forms, Si2–Si5 breaks, O6–O7 breaks, H11 moves from O1 to O8, H22 moves from O8 to O9 and H23 moves from O9 to O6.", "unstable_mode_per_cm": "374i", "that_mode_mostly_changes": ["O6–O7", "Si5–O7"], "free_energy_at_25_C_kJ_per_mol": {"ωB97M-V": 86.6, "PBE0-D3(BJ)": 76.0, "r²SCAN-D4": 44.0, "LC-ωPBE-D3(BJ)": 106.0, "CCSD(T)": 85.1, "ωB97M-V in C-PCM": 87.1}, "energy_without_thermal_terms_by_ωB97M-V_kJ_per_mol": 31.7, "centre": "Si2", "centre's_charge": 1.21, "centre's_neighbours": [{"atoms": "Si2–Si5", "group": "SiH₃, which leaves", "length_ang": 2.467, "bond_order": 0.67, "charge": 0.29}, {"atoms": "Si2–O1", "group": "OH₂", "length_ang": 1.862, "bond_order": 0.43, "charge": -0.72, "hydrogen_bonds_accepted": 0, "angle_from_the_leaving_atom": 168}, {"atoms": "Si2–O3", "group": "OH", "length_ang": 1.676, "bond_order": 0.71, "charge": -0.91, "hydrogen_bonds_accepted": 0, "angle_from_the_leaving_atom": 92}, {"atoms": "Si2–Si4", "group": "SiH₃", "length_ang": 2.359, "bond_order": 0.88, "charge": 0.27, "angle_from_the_leaving_atom": 95}, {"atoms": "Si2–O7", "group": "O(O)", "length_ang": 1.696, "bond_order": 0.69, "charge": -0.57, "hydrogen_bonds_accepted": 0, "angle_from_the_leaving_atom": 73}], "other_changing_bonds": [{"atoms": "O1–H11", "length_ang": 1.02, "bond_order": 0.66}, {"atoms": "Si5–O7", "length_ang": 2.55, "bond_order": 0.14}, {"atoms": "O6–O7", "length_ang": 1.612, "bond_order": 0.81}, {"atoms": "O8–H11", "length_ang": 1.56, "bond_order": 0.17}], "other_imaginary_modes_counted_as_real_per_cm": ["33i"]}, {"point": "the products' complex", "molecules": "Si₃H₈O₃ + 4 H₂O", "free_energy_at_25_C_kJ_per_mol": {"ωB97M-V": -533.6, "PBE0-D3(BJ)": -512.7, "r²SCAN-D4": -528.3, "LC-ωPBE-D3(BJ)": -522.7, "CCSD(T)": -538.5, "ωB97M-V in C-PCM": -538.0}, "energy_without_thermal_terms_by_ωB97M-V_kJ_per_mol": -594.2, "centre": "Si2", "centre's_charge": 1.51, "centre's_neighbours": [{"atoms": "Si2–Si5", "group": "SiH₃(O), which leaves", "length_ang": 3.177, "bond_order": 0, "charge": 1.03}, {"atoms": "Si2–O1", "group": "OH", "length_ang": 1.649, "bond_order": 0.76, "charge": -0.91, "hydrogen_bonds_accepted": 1}, {"atoms": "Si2–O3", "group": "OH", "length_ang": 1.652, "bond_order": 0.73, "charge": -0.91, "hydrogen_bonds_accepted": 1}, {"atoms": "Si2–Si4", "group": "SiH₃", "length_ang": 2.337, "bond_order": 0.92, "charge": 0.33}, {"atoms": "Si2–O7", "group": "O(Si)", "length_ang": 1.632, "bond_order": 0.74, "charge": -1.01, "hydrogen_bonds_accepted": 0}]}], "barrier": {"at_25_C_kJ_per_mol": {"ωB97M-V": 86.6, "PBE0-D3(BJ)": 78.3, "r²SCAN-D4": 63.0, "LC-ωPBE-D3(BJ)": 106.0, "CCSD(T)": 93.3, "ωB97M-V in C-PCM": 88.0}, "range_over_the_methods_kJ_per_mol": 43.0, "that_range_as_percent_of_ωB97M-V's_barrier": 50, "by_ωB97M-V_it_runs": "from the separate reactants to saddle 3", "its_parts_by_ωB97M-V_kJ_per_mol": {"energy_in_a_vacuum": -8.8, "the_continuum": 40.5, "zero_point_energy": 1.6, "thermal_enthalpy": -0.3, "minus_T_times_entropy": 53.7}, "the_same_rise_by_the_structures'_B3LYP-D4_kJ_per_mol": 78.7}, "rates": [{"celsius": 25, "barrier_by_ωB97M-V_kJ_per_mol": 86.6, "log10_of_the_rate_per_second_with_1_mol_per_L_of_etchant": {"ωB97M-V": -2.4, "PBE0-D3(BJ)": -0.9, "r²SCAN-D4": 1.8, "LC-ωPBE-D3(BJ)": -5.8, "CCSD(T)": -3.6, "ωB97M-V in C-PCM": -2.6}, "log10_of_the_dilute_rate_constant_from_the_separate_reactants_by_ωB97M-V_L_per_mol_s": -2.4}, {"celsius": 80, "barrier_by_ωB97M-V_kJ_per_mol": 97.2, "log10_of_the_rate_per_second_with_1_mol_per_L_of_etchant": {"ωB97M-V": -1.5, "PBE0-D3(BJ)": -0.4, "r²SCAN-D4": 1.8, "LC-ωPBE-D3(BJ)": -4.4, "CCSD(T)": -2.7, "ωB97M-V in C-PCM": -1.9}}], "another_path": {"mechanism": "oxidation in several steps", "points": ["the reactants' complex", "saddle 1", "intermediate 1", {"point": "saddle 4", "what": "Between the two ends of its descents, Si5–O7 forms, Si2–Si5 breaks, O6–O7 breaks and H20 moves from O10 to O6.", "unstable_mode_per_cm": "350i", "that_mode_mostly_changes": ["O6–O7", "Si5–O7"], "free_energy_at_25_C_kJ_per_mol": {"ωB97M-V": 96.7, "PBE0-D3(BJ)": 83.8, "r²SCAN-D4": 52.1, "LC-ωPBE-D3(BJ)": 116.1, "CCSD(T)": 99.4, "ωB97M-V in C-PCM": 97.6}, "energy_without_thermal_terms_by_ωB97M-V_kJ_per_mol": 35.3, "centre": "Si2", "centre's_charge": 1.24, "centre's_neighbours": [{"atoms": "Si2–Si5", "group": "SiH₃, which leaves", "length_ang": 2.429, "bond_order": 0.74, "charge": 0.28}, {"atoms": "Si2–O1", "group": "OH", "length_ang": 1.716, "bond_order": 0.63, "charge": -0.85, "hydrogen_bonds_accepted": 1, "angle_from_the_leaving_atom": 118}, {"atoms": "Si2–O3", "group": "OH", "length_ang": 1.683, "bond_order": 0.7, "charge": -0.92, "hydrogen_bonds_accepted": 0, "angle_from_the_leaving_atom": 128}, {"atoms": "Si2–Si4", "group": "SiH₃", "length_ang": 2.434, "bond_order": 0.78, "charge": 0.2, "angle_from_the_leaving_atom": 90}, {"atoms": "Si2–O7", "group": "O(O)", "length_ang": 1.777, "bond_order": 0.53, "charge": -0.56, "hydrogen_bonds_accepted": 1, "angle_from_the_leaving_atom": 76}], "other_changing_bonds": [{"atoms": "Si5–O7", "length_ang": 2.635, "bond_order": 0.12}, {"atoms": "O6–O7", "length_ang": 1.595, "bond_order": 0.84}]}, "the products' complex"], "barrier_at_25_C_kJ_per_mol": {"ωB97M-V": 96.7, "PBE0-D3(BJ)": 83.8, "r²SCAN-D4": 58.5, "LC-ωPBE-D3(BJ)": 116.1, "CCSD(T)": 99.4, "ωB97M-V in C-PCM": 97.6}}, "net_reaction": {"about": "That bond's reaction with the neutral reagent, between separate molecules in the continuum with no explicit water, each at 1 mol/L but for water, which is pure. The path's own products may differ from these, as by taking up water. Against eight measured equilibria, ωB97M-V's net reactions are 28 kJ/mol (109%) too favourable for the four in which HF replaces a borate's OH, and 6 (47%) off on average for the rest.", "smiles": "OO + O[Si](O)([SiH3])[SiH3] >> O + O[Si](O)([SiH3])O[SiH3]", "free_energy_at_25_C_kJ_per_mol": {"ωB97M-V": -546.1, "PBE0-D3(BJ)": -519.1, "r²SCAN-D4": -534.9, "LC-ωPBE-D3(BJ)": -534.3, "CCSD(T)": -556.0, "ωB97M-V in C-PCM": -548.6}, "energy_without_thermal_terms_by_ωB97M-V_kJ_per_mol": -561.4}, "other_saddles_or_held_points": {"about": "These are the structures' own B3LYP-D4 energies, with no thermal terms, above the reactants' complex. None is on the paths above.", "list": [{"between": ["the reactants' complex", "the products' complex"], "is_a_saddle": true, "energy_kJ_per_mol": 89.8, "changing_bonds_ang": ["Si–Si 2.46", "Si–O 1.77", "Si–O 2.54", "O–O 1.65", "O–H 1.51", "O–H 1.04"]}]}, "starts_in_the_search": 8893, "series": ["Si–SiH₃, with OH or SiH₃ on the centre, in which what changes is the number of SiH₃ groups on the centre", "Si(SiH₃)–SiH₃, with H or OH on the centre, in which what changes is the number of OH groups on the centre", "Si(SiH₃)–SiH₃, with OH or F on the centre, in which what changes is the number of F groups on the centre", "M(OH)₂ with two M′H₃ groups, one of which leaves, in which what changes is the elements M and M′", "Si(SiH₃)(OH)₂–SiH₃ with each etchant"], "structures_ang": {"the separate cluster": ["O -1.272 -1.494 0.429", "Si -0.250 -0.180 0.429", "O -0.117 0.490 1.946", "Si -1.259 1.321 -1.077", "Si 1.951 -0.820 -0.104", "H -1.014 -2.288 0.924", "H -0.899 0.903 2.347", "H -2.605 1.724 -0.587", "H -0.422 2.542 -1.217", "H -1.409 0.693 -2.417", "H 2.867 0.349 -0.034", "H 1.998 -1.378 -1.482", "H 2.433 -1.861 0.844"], "the reactants' complex": ["O 1.074 0.493 0.800", "Si 0.880 0.215 -0.831", "O -0.658 -0.352 -1.141", "Si 2.310 -1.512 -1.546", "Si 1.213 2.307 -1.855", "O -1.414 -2.097 0.846", "O -2.511 -1.376 1.441", "O -1.433 1.091 1.893", "O -2.512 1.519 -0.627", "O 0.917 -1.714 2.303", "H 1.140 -0.314 1.386", "H -1.402 0.309 -1.049", "H 2.198 -1.706 -3.016", "H 3.723 -1.186 -1.219", "H 1.949 -2.789 -0.871", "H 0.328 3.334 -1.242", "H 0.913 2.227 -3.309", "H 2.626 2.740 -1.689", "H -1.199 -1.565 0.034", "H -2.103 -0.511 1.713", "H -1.450 1.552 2.745", "H -0.487 1.026 1.629", "H -2.303 1.517 0.334", "H -3.423 1.195 -0.690", "H 0.073 -1.986 1.872", "H 1.550 -2.417 2.089"], "saddle 1": ["O -0.935 -0.812 1.501", "Si 0.498 0.105 1.350", "O 1.331 -0.933 2.486", "Si 1.996 -0.295 -0.436", "Si 0.636 2.096 2.607", "O -1.816 1.605 0.576", "O -0.577 1.115 -0.002", "O -1.468 0.017 -1.974", "O 0.218 -0.179 -4.006", "O -1.854 -2.216 -0.669", "H -0.916 -1.410 2.264", "H 2.230 -0.658 2.717", "H 3.390 -0.187 0.080", "H 1.893 0.615 -1.611", "H 1.828 -1.688 -0.941", "H -0.375 2.109 3.705", "H 0.465 3.354 1.830", "H 1.969 2.178 3.275", "H -2.150 0.802 1.027", "H -0.996 0.553 -1.078", "H -0.811 -0.077 -2.727", "H -1.673 -0.903 -1.615", "H 0.376 -1.102 -4.264", "H 1.091 0.151 -3.736", "H -2.782 -2.459 -0.533", "H -1.568 -1.781 0.173"], "intermediate 1": ["O 0.259 0.337 1.933", "Si 1.168 -0.402 0.681", "O 1.528 -1.769 1.739", "Si 3.409 0.299 0.434", "Si 0.112 -1.770 -0.942", "O 0.944 2.350 0.194", "O 0.574 1.066 -0.393", "O -1.856 1.506 -0.763", "O -2.875 0.187 -2.769", "O -2.423 0.647 1.587", "H 0.420 -0.067 2.799", "H 2.137 -2.421 1.364", "H 3.887 1.029 1.646", "H 4.307 -0.887 0.300", "H 3.685 1.174 -0.740", "H 0.974 -2.957 -1.213", "H -1.174 -2.295 -0.397", "H -0.199 -1.155 -2.264", "H 0.605 2.253 1.106", "H -2.229 1.159 0.125", "H -2.256 0.967 -1.523", "H -0.821 1.297 -0.686", "H -3.643 -0.352 -2.518", "H -2.222 -0.452 -3.101", "H -2.847 -0.226 1.607", "H -1.467 0.481 1.796"], "saddle 2": ["O -0.412 0.205 1.072", "Si 0.693 -0.385 -0.135", "O 1.008 -1.798 0.917", "Si 2.908 0.423 0.002", "Si -0.145 -1.776 -1.861", "O 0.531 2.324 -0.698", "O 0.169 1.005 -1.219", "O -2.368 1.514 -1.891", "O -0.196 -1.432 3.263", "O -2.555 1.250 0.657", "H -0.428 -0.276 1.937", "H 1.750 -2.355 0.642", "H 3.133 1.190 1.263", "H 3.873 -0.716 0.047", "H 3.337 1.296 -1.126", "H -0.534 -1.131 -3.146", "H 0.866 -2.822 -2.191", "H -1.349 -2.502 -1.359", "H -0.176 2.505 -0.052", "H -2.586 2.129 1.071", "H -2.782 0.793 -2.390", "H -1.404 1.274 -1.817", "H 0.394 -1.084 3.949", "H 0.403 -1.790 2.560", "H -2.605 1.389 -0.357", "H -1.526 0.769 0.862"], "intermediate 2": ["O -1.004 0.593 -0.667", "Si -0.067 -0.195 1.036", "O 1.336 0.476 0.363", "Si -0.665 -2.338 0.257", "Si -1.608 1.166 2.190", "O 0.644 -0.692 2.576", "O 1.677 -1.710 2.364", "O -0.275 3.141 -1.144", "O 2.234 -0.364 -2.103", "O -0.342 -0.687 -2.911", "H -0.818 0.122 -1.531", "H 2.092 0.468 0.971", "H -0.837 -3.275 1.401", "H -1.947 -2.317 -0.497", "H 0.371 -2.911 -0.646", "H -1.331 1.279 3.647", "H -2.973 0.590 2.034", "H -1.635 2.541 1.622", "H -0.516 -0.161 -3.706", "H 1.360 -2.430 2.939", "H -0.850 3.771 -0.680", "H 0.603 3.284 -0.757", "H 2.701 -1.202 -1.968", "H 1.965 -0.072 -1.199", "H -0.752 1.543 -0.834", "H 0.636 -0.617 -2.756"], "saddle 3": ["O -0.359 -1.233 0.604", "Si 0.823 0.200 0.730", "O 1.266 -0.279 2.274", "Si 2.139 -0.525 -1.090", "Si 1.959 2.377 0.965", "O -1.846 0.991 0.061", "O -0.351 1.401 0.501", "O -1.227 -1.937 -1.721", "O -1.469 0.604 -2.612", "O -2.293 -1.318 2.359", "H -0.702 -1.525 -0.311", "H 1.067 -1.195 2.526", "H 2.044 -1.973 -1.429", "H 3.567 -0.221 -0.800", "H 1.765 0.251 -2.306", "H 1.394 3.298 1.993", "H 2.031 3.147 -0.312", "H 3.383 2.146 1.372", "H -2.271 1.837 0.284", "H -3.070 -0.831 2.039", "H -0.599 -2.480 -2.223", "H -1.289 -1.071 -2.204", "H -1.617 0.864 -1.668", "H -0.598 0.965 -2.838", "H -2.617 -2.213 2.546", "H -1.129 -1.278 1.260"], "the products' complex": ["O -1.221 0.206 -0.529", "Si 0.164 -0.688 -0.560", "O 0.976 -0.534 0.870", "Si -0.439 -2.901 -1.012", "Si 1.954 1.114 -2.468", "O -0.528 -1.170 2.994", "O 1.192 -0.123 -1.694", "O -2.831 -0.490 1.659", "O -0.740 2.794 -0.071", "O 1.551 2.176 1.310", "H -1.116 1.194 -0.391", "H 0.475 -0.799 1.695", "H 0.775 -3.757 -1.078", "H -1.162 -2.997 -2.307", "H -1.323 -3.415 0.067", "H 0.978 2.174 -2.815", "H 3.009 1.681 -1.594", "H 2.567 0.571 -3.702", "H -1.423 -1.003 2.607", "H 0.122 2.701 0.407", "H -3.413 -1.227 1.421", "H -0.511 -2.118 3.199", "H -2.374 -0.246 0.822", "H -0.525 3.254 -0.897", "H 2.377 2.402 0.856", "H 1.467 1.201 1.214"], "saddle 4": ["O -0.007 -0.358 1.476", "Si 1.248 -0.505 0.313", "O 2.643 0.340 0.729", "Si 2.188 -2.585 1.159", "Si 0.721 -1.614 -1.783", "O 0.612 2.264 -0.103", "O 0.582 0.788 -0.708", "O -1.969 0.791 -1.807", "O -3.426 1.663 0.259", "O -1.269 1.853 1.580", "H 0.096 -0.865 2.294", "H 2.633 1.275 0.464", "H 2.374 -2.614 2.646", "H 1.356 -3.787 0.842", "H 3.534 -2.865 0.574", "H 1.887 -2.505 -2.064", "H -0.438 -2.516 -1.520", "H 0.435 -0.884 -3.048", "H 0.481 2.771 -0.924", "H -0.618 2.241 0.897", "H -1.057 0.799 -1.431", "H -1.925 1.352 -2.596", "H -3.001 1.325 -0.577", "H -4.009 0.951 0.566", "H -2.189 1.775 1.103", "H -0.882 0.908 1.657"]}, "run_times": ["search by a learned potential (OrbMol-v2) plus a model of solvation (26 atoms): 795 s on 32 vCPUs (AMD EPYC).", "convergence of saddles, with the descents to their ends, by B3LYP-D4 in C-PCM water, in PySCF, 5 runs (26 atoms): 610 to 1,049 s each on 8 vCPUs (AMD EPYC).", "relaxation of the lowest candidates by B3LYP-D4 in C-PCM water, in PySCF, 4 runs (26 atoms): 360 to 489 s each on 8 vCPUs (AMD EPYC).", "vibrations by B3LYP-D4 in C-PCM water, in PySCF, 9 runs (14 to 26 atoms): 86 to 1,140 s each on 16 vCPUs (AMD EPYC, Intel Xeon).", "search by a learned potential (OrbMol-v2) plus a model of solvation, 3 runs (13 to 14 atoms): 25 to 126 s each on 16 vCPUs (AMD EPYC).", "relaxation of the lowest candidates by B3LYP-D4 in C-PCM water, in PySCF, 5 runs (3 to 14 atoms): 17 to 145 s each on 4 vCPUs (AMD EPYC).", "vibrations by B3LYP-D4 in C-PCM water, in PySCF, 4 runs (3 to 13 atoms): 7 to 368 s each on 4 vCPUs (AMD EPYC, Intel Xeon).", "search by a learned potential (OrbMol-v2) plus a model of solvation, 2 runs (3 to 4 atoms): 10 to 60 s each on 4 vCPUs (AMD EPYC).", "def2-TZVPD single points in PySCF, in four functionals in SMD water, and in ωB97M-V also in C-PCM and a vacuum, 13 runs (3 to 26 atoms): 18 to 1,533 s each on 4 vCPUs (AMD EPYC, Intel Xeon)."]}